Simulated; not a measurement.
{"formula": "C5H2F2N2O3", "space_group": "P2_1/c", "property": "relaxed structure and formation energy", "method": {"name": "r²SCAN+rVV10", "program": "dft", "known_error": "On molecular and organic crystals with hydrogen in our tests, none with a Hubbard U, it put 14 formation energies 0.1 eV per atom below their measured enthalpies, and made volumes 5% too small, on average. Its competing phases and elements may have used any of our builds. Put on one zero, their energies agreed within 0.13 meV per atom in nine of ten, but about one magnetic run in fifty ended in another state."}, "notes": ["The hull is built from a list of measured and predicted phases of these elements, in the same method. Most of those were relaxed by a learned potential and then loosely by DFT, which in a few left the potential's cell as it was.", "The cohesive energy is relative to free atoms, and not to free molecules.", "An organic compound can lie far above the hull and still keep, since its bonds change only over high barriers.", "The groups are judged by their atoms' distances, and leave out bonds to metals.", "A label such as C1 counts that element's sites, in the structure's order.", "The formation energy is relative to graphite, H₂ molecules, O₂ molecules, N₂ molecules and F₂ molecules.", "Our list of phases has no other structure of this formula, so none was compared.", "In a crystal of molecules, the gap in r²SCAN+rVV10 was typically 35 to 45% narrower than by G₀W₀ in our tests."], "values": {"formation_energy_eV_per_atom": -0.308, "energy_above_hull_meV_per_atom": 633, "cohesive_energy_eV_per_atom": 4.82, "band_gap_eV": 2.19, "gap_is_direct": false, "least_direct_gap_eV": 2.39, "density_g_per_cm3": 1.99, "volume_Å3_per_atom": 10.49, "magnetic_order": "none", "covalent_groups_of_non_metals_per_formula_unit": {"C5H2F2N2O3": 1}, "dimensions_of_bonding": 0, "is_polar": false, "nearest_neighbours_Å": {"C–H": 1.08, "O–N": 1.22, "C–F": 1.32, "C–C": 1.37}, "neighbours": {"C1 and C5": "1 F at 1.32 Å and 2 C at 1.37 to 1.40 Å", "C2 and C3": "1 H at 1.08 to 1.09 Å, 1 N at 1.36 Å and 1 C at 1.37 Å (N–C–C 120°)", "C4": "2 C at 1.40 Å and 1 N at 1.44 Å", "H1 and H2": "1 C at 1.08 to 1.09 Å", "O1, O2 and O3": "1 N at 1.22 to 1.28 Å", "N1": "1 O at 1.28 Å and 2 C at 1.36 Å", "N2": "2 O at 1.22 and 1.23 Å (125° apart) and 1 C at 1.44 Å", "F1 and F2": "1 C at 1.32 Å"}, "lowest_mixture_of_other_formulas": [{"formula": "CO2", "space_group": "Pa-3", "share_of_atoms": 0.321, "formation_energy_eV_per_atom": -1.384, "structure_is_from": "the Materials Project"}, {"formula": "NH4(HF)3F", "space_group": "R3c", "share_of_atoms": 0.245, "formation_energy_eV_per_atom": -1.365, "structure_is_from": "the Materials Project"}, {"formula": "C", "share_of_atoms": 0.235}, {"formula": "N2", "space_group": "P4_2/mnm", "share_of_atoms": 0.122, "formation_energy_eV_per_atom": -0.047, "structure_is_from": "the Materials Project"}, {"formula": "CF4", "space_group": "C2/c", "share_of_atoms": 0.076, "formation_energy_eV_per_atom": -2.036, "structure_is_from": "the Materials Project"}], "energy_above_that_mixture_meV_per_atom": 633}, "measured": ["Measured at 295 K: a = 5.479 Å, b = 10.840 Å, c = 11.159 Å and β = 104.12° (Batsanov, Acta Crystallographica C, 2000; COD 2011044). The relaxed volume is 8.6% smaller. In the measured cell, the relaxed fractional coordinates put every atom but H within 0.12 Å of its measured place, and every H within 0.28 Å. A measured place of H is often rough, above all where it was found with X-rays, which hardly see H and put it too near the atom that it is bonded to.", "Measured: volume 11.48 Å³/atom (295 K, diffraction)."], "structure": {"cell": {"a": 5.36, "b": 10.534, "c": 10.642, "beta": 102.13}, "sites": [["C", "4e", 0.0215, 0.2074, 0.4725], ["C", "4e", 0.069, 0.5549, 0.2402], ["C", "4e", 0.1816, 0.1077, 0.4635], ["C", "4e", 0.1923, 0.7337, 0.1239], ["C", "4e", 0.2324, 0.6534, 0.2306], ["H", "4e", 0.0929, 0.494, 0.3233], ["H", "4e", 0.3497, 0.0853, 0.5366], ["O", "4e", 0.2639, 0.565, 0.5606], ["O", "4e", 0.2831, 0.561, 0.8493], ["O", "4e", 0.4127, 0.176, 0.8393], ["N", "4e", 0.1352, 0.0326, 0.3569], ["N", "4e", 0.3596, 0.6611, 0.6141], ["F", "4e", 0.0731, 0.2235, 0.0781], ["F", "4e", 0.4246, 0.6727, 0.3286]], "relaxed_in": "r²SCAN+rVV10", "before_relaxation": {"source": "a measured one from the Crystallography Open Database", "space_group": "P2_1/c", "cell": {"a": 5.479, "b": 10.84, "c": 11.159, "beta": 104.12}, "sites": [["C", "4e", 0.0163, 0.207, 0.468], ["C", "4e", 0.0686, 0.5611, 0.2376], ["C", "4e", 0.1757, 0.1103, 0.4624], ["C", "4e", 0.1927, 0.7334, 0.1285], ["C", "4e", 0.2289, 0.6569, 0.2314], ["H", "4e", 0.089, 0.511, 0.305], ["H", "4e", 0.317, 0.094, 0.524], ["O", "4e", 0.2667, 0.5683, 0.571], ["O", "4e", 0.2806, 0.554, 0.8538], ["O", "4e", 0.413, 0.1808, 0.8356], ["N", "4e", 0.1315, 0.0383, 0.3589], ["N", "4e", 0.3612, 0.6638, 0.6204], ["F", "4e", 0.0653, 0.2257, 0.0714], ["F", "4e", 0.4199, 0.6767, 0.3294]]}}, "notes_on_the_results": {"notes": ["DFT reaches this structure both by itself and after a learned potential has taken the relaxation's first steps. No distortion of lower symmetry was looked for, except any that an order of spins or orbitals brings, so the crystal may be unstable against one.", "Its volume ends 9% smaller than in the measured structure from which it began. The calculation leaves out thermal and zero-point expansion.", "The strongest bonds, judged by their lengths, form separate C₅H₂O₃N₂F₂ groups, and the shortest contact between those is H–O at 2.10 Å. Between atoms other than H it is F–F at 2.72 Å.", "The relaxed crystal is itself among the listed phases, and the Materials Project or the COD lists a sample in its space group.", "No moments survive from a start with parallel spins.", "The band gap is indirect, from Γ to the zone-boundary point k = (0.5, 0, 0). The least direct gap lies at a point near k = (0.38, 0, −0.25). Here k is in the reciprocal axes of the conventional cell."]}, "run_times": {"relaxation_and_ground_state": ["The learned potential PET-MAD, first guess at the structure, which DFT may not use (56 atoms): 20 s on 4 vCPUs (Intel Xeon).", "r²SCAN+rVV10 single point, 2 runs (56 atoms, spin-polarised): 8 s (20 k-points) and 29 s (16 k-points) on 16 vCPUs.", "r²SCAN+rVV10 relaxation, 4 runs (56 atoms): from 19 s (12 k-points, 7 steps) to 61 s (20 k-points, 15 steps) on 16 vCPUs (Intel Xeon), summing to 2.8 min.", "r²SCAN+rVV10 single point with band energies, 2 runs (56 atoms, 20 k-points): 27 s (bands at 20 k-points) and 44 s (bands at 55 k-points) on 16 vCPUs (Intel Xeon).", "Together these used 74 vCPU-minutes."]}}